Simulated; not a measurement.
{"formula": "In3PTe3", "space_group": "Pmn2_1", "property": "dielectric response", "method": {"name": "r²SCAN perturbation theory for the field, and r²SCAN+rVV10 finite displacements for the vibrations, at 0 K", "program": "dft", "known_error": "In our tests against measurements, in r²SCAN, electronic permittivities were typically 5% off (81 crystals)."}, "notes": ["The remaining notes are on the crystal's structure and ground state.", "The ground state's two gaps alone don't show whether spin–orbit coupling has inverted the bands."], "caution": "Some of these results are doubtful; see the notes after them.", "values": {"static_permittivity": null, "electronic_permittivity": null, "ionic_permittivity": null, "refractive_index": null, "principal_refractive_indices": null, "birefringence": null, "reflectance_below_the_gap": null, "electronic_polarisability_Å3_per_formula_unit": null, "static_permittivity_tensor": null, "electronic_permittivity_tensor": null, "born_charges_e": null, "infrared_active_frequencies_cm-1": null, "permittivity_that_each_adds": null, "other_optical_frequencies_cm-1": null, "highest_polar_longitudinal_frequency_cm-1": null}, "structure": {"cell": {"a": 4.305, "b": 17.345, "c": 6.123}, "sites": [["In", "2a", 0, 0.0549, 0], ["In", "2a", 0, 0.57, 0.0327], ["In", "2a", 0, 0.8169, 0.0387], ["P", "2a", 0, 0.9414, 0.2652], ["Te", "2a", 0, 0.1941, 0.2392], ["Te", "2a", 0, 0.4234, 0.2325], ["Te", "2a", 0, 0.6925, 0.3129]], "relaxed_in": "r²SCAN+rVV10", "starting_structure": "a calculated one, made by putting other elements into a structure from the Materials Project or the Crystallography Open Database and relaxing it with the learned potential PET-OMat"}, "ground_state": {"method": "r²SCAN+rVV10", "program": "dft", "energy_above_hull_meV_per_atom": 16, "magnetic_order": "none"}, "notes_on_the_results": {"notes": ["The numbers that follow are only as calculated, and are too unsure to count as results. In r²SCAN+rVV10 the least direct gap is only 0.23 eV, under our limit of 0.3 eV, below which the response to a field may not be converged.", "Electronic permittivity ε∞, with the ions held: 10.21 along a, 9.65 along b and 10.00 along c, with a mean of 9.95. Well below the gap and above the vibrations, the mean gives a refractive index of 3.155, and the birefringence is 0.089. The least direct gap is only 0.23 eV in r²SCAN+rVV10, whose gaps are usually too narrow, so the electronic permittivity and the figures that grow with it may be too large. In our tests r²SCAN's ε∞ was 7% above measurement in GaAs, but 29% in Cu₂O, whose band edge has d states.", "Born charges in e, as means over directions, with their range over an element's sites: In +2.65 to +2.79, P −2.62, Te −1.95 to −1.69.", "Static permittivity, with the ions free and the cell held: 15.4 along a, 12.1 along b and 12.6 along c, with a mean of 13.4. Of the 3.43 that the ions add to the mean permittivity, 0.63 comes from the vibration at 26 cm⁻¹ (kinetic energy 87% Te and 12% In), 0.45 from that at 143 cm⁻¹ (50% In and 50% Te) and 0.35 from that at 143 cm⁻¹ (53% Te and 47% In). The polar vibrations' mean frequency, weighted by what each adds and taken over inverse squares, is 57 cm⁻¹. That leaves out those under 26 cm⁻¹, which together add only 0.03.", "Optical vibrations at Γ, without the longitudinal shift, run from 20 to 324 cm⁻¹, and number 39. The lowest optical vibration's kinetic energy is 54% In and 42% Te, and the highest one's 87% P and 12% In. With the field that a long polar wave brings, the highest frequency in any direction is 330 cm⁻¹.", "Spin–orbit coupling may invert the bands, and these values, which leave it out, could then be far off.", "The remaining notes are on the crystal's structure and ground state.", "In r²SCAN+rVV10, a gap as narrow as this crystal's is often half the real one, or less."]}, "run_times": {"this_property": ["r²SCAN+rVV10 finite-difference Γ-point phonons with their ground state (14 atoms, 100 k-points): 3.8 min on 16 vCPUs (AMD EPYC).", "r²SCAN DFPT permittivity and Born charges with their ground state (14 atoms, 100 k-points, further k-points of its own for the field's response): 93 s on 16 vCPUs (AMD EPYC).", "Together these used 85 vCPU-minutes."]}}